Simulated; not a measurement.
{"formula": "Ba3Ir4Zn4", "space_group": "I-43m", "property": "Bader charges", "method": {"name": "r²SCAN, with Bader's analysis of the density", "program": "our DFT code", "known_error": "In our tests on over 100 crystals, our DFT code's and VASP's mean charges of an element differed by 0.01 e in the median, and by about 0.3 e at most, in perchlorates, where our DFT code's match a calculation with all the electrons."}, "notes": ["A Bader charge is not an oxidation state: in a salt it's usually smaller, and in an alloy it also counts how the atoms share the space.", "Our own script averages the atoms' charges, and gives any maximum of the density on a bond between two like atoms of a non-metal or metalloid to those atoms.", "Electrons between the atoms, as in an electride, count as an atom's unless the density has a maximum there.", "The values leave out spin–orbit coupling."], "caution": "The crystal's structure or ground state is in some doubt; see the notes after the results.", "structure": {"cell": {"a": 7.902}, "sites": [["Ba", "6b", 0, 0.5, 0.5], ["Ir", "8c", 0.1206, 0.1206, 0.1206], ["Zn", "8c", 0.3041, 0.3041, 0.3041]], "relaxed_in": "r²SCAN", "starting_structure": "a calculated one from the Alexandria database"}, "values": {"mean_charges_e": {"Ba": 1.22, "Ir": -0.97, "Zn": 0.06}, "mean_basin_volumes_Å3": {"Ba": 26.2, "Ir": 24.1, "Zn": 17.9}}, "ground_state": {"method": "r²SCAN", "program": "our DFT code", "energy_above_hull_meV_per_atom": 36, "magnetic_order": "none"}, "notes_on_the_results": {"notes": ["The remaining notes are on the crystal's structure and ground state.", "The ground state's bands, in r²SCAN, touch or overlap only slightly, and that functional can close a real gap.", "Spin–orbit coupling takes the ground state's density of states at the Fermi level from 0.05 to 0.07 per eV per atom."]}, "run_times": {"this_property": ["Our DFT code, r²SCAN single point with Bader charges (11 atoms, 8×8×8 k-mesh): 35 s on 4 vCPUs (AMD EPYC)."]}}